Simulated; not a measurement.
{"material": "amorphous SiO₂/largely crystalline HfO₂ with an oxide layer of 50% Be and 50% Ge", "family": "dipole layers between amorphous silica and largely crystalline hafnia", "design": {"dopant": "Be", "codopant": "Ge", "share": 50}, "added_cations_1e14_per_cm2": {"Be": 3.63, "Ge": 3.63}, "method": "Learned potentials made this structure. NEP89 quenched the two films, and PET-MAD relaxed them, and then, with every mass set to 25 u, melted the middle of the stack at 5000 K, held it at 3200 K for 4.5 ps, cooled it to 1400 K in 9 ps and then to 100 K, and relaxed it. r²SCAN at 500 eV (PAW, Γ point, dipole correction) then relaxed it for up to 12 steps, towards 0.12 eV/Å. Atoms tagged 0 stayed where the potentials put them, and those tagged 2 moved as one body. The undoped stacks' and crystalline oxides' values were calculated beforehand in the DFT code, with the same PAW files. A threshold shift is the vacuum step of a blank, which is the same stack with a layer of HfO₂, less this stack's.", "check_against_measurements": "This method missed its check: for six elements, differences between mean shifts were 0.32 V off, where 0.25 was allowed and predicting no change gives 0.44. That supports a large change's direction, and not its size. The other quantities are unchecked. No measured shift was compared for Be. No measured shift was compared for Ge.", "limits": "There is no silicon channel, gate metal or fixed charge, and the layer was put at the interface by hand. The potentials have no explicit long-range electrostatics. PET-MAD's energies favour large dipoles more than r²SCAN's do, so it probably exaggerates differences between layers. The slab's free faces can set its gap. The melt's height is fixed by an assumed volume for each oxide, which the added thickness mostly repeats.", "note": "This is one small glass. Its step scatters from glass to glass by 0.6 to 1.2 V, depending on the layer, so only the mean of many is a prediction. A state's shares are as the DFT code divides it among the atoms, and another division would give other shares.", "zero_of_the_shifts": "The blank only adds HfO₂ to HfO₂, which should shift nothing, yet its vacuum step lies 0.26 ± 0.05 V from that of the stack with no layer, for an unknown cause. So the zero of these shifts is unsure by about that much, and those from the blank were mostly more negative than the measured ones.", "threshold_shift_of_all_cells_V": {"mean": 0.158, "standard_error": 0.072, "cells": 126, "mean_from_the_stack_with_no_layer": 0.423}, "r2SCAN": {"vacuum_step_hafnia_less_silica_eV": -0.863, "slab_gap_eV": 3.96, "highest_filled_state_shares": {"O": 0.95, "Si": 0.0, "Hf": 0.04, "Be": 0.0, "Ge": 0.0}, "lowest_empty_state_shares": {"O": 0.57, "Si": 0.05, "Hf": 0.11, "Be": 0.01, "Ge": 0.25}, "threshold_shift_V": -0.088, "largest_force_left_eV_per_angstrom": 0.098, "dopants": {"Be": {"effective_coordination_number": 3.55, "oxygen_bond_angstrom": 1.601, "share_of_its_oxygens_on_Si": 0.21, "share_of_its_oxygens_on_Hf": 0.86}, "Ge": {"effective_coordination_number": 3.94, "oxygen_bond_angstrom": 1.739, "share_of_its_oxygens_on_Si": 0.36, "share_of_its_oxygens_on_Hf": 0.5}}, "Si_O_Si_bridges": 43, "oxygens_on_one_Si": 10, "O_O_bonds": 0}, "structure_from_the_learned_potentials": {"cell_angstrom": [10.5, 10.5, 28.0], "elements": "O O O O Si O O Si O O O Si O O Si O O Si O O O O O O O O O O Si O Si O Si O O Si O Si O O O O Si O Si O O Si O O Si Si Si O O Si O O O O O Si Si O Si Si O Si Si Si O O O O O O O O O O Hf Hf Hf Hf Hf O Hf O O Hf Hf O O O O O O O O Hf O O O Hf Hf O Hf O O Hf Hf O Hf O O Hf O O O O O O Hf O O Hf Hf Hf O O Hf Hf Hf O Hf O O O O O O O O O Be O Ge O Ge O Be O Be O O O Be O O Ge O Ge O O", "tags": "01000010101100001000110010110110011101110110101010101000111111100011011021212121222121112212122222112212122111122221211112211211211122221111122111111111111111111111", "positions_angstrom": [[1.927, 1.31, 7.485], [9.686, 0.03, 11.486], [3.949, 4.829, 5.714], [0.362, 1.265, 5.364], [1.901, 1.433, 5.852], [4.692, 8.739, 5.23], [6.141, 6.864, 11.439], [2.369, 4.428, 5.844], [1.586, 1.008, 11.71], [0.579, 6.617, 7.288], [8.598, 10.154, 14.496], [5.258, 4.4, 13.821], [9.398, 4.539, 7.065], [5.057, 4.369, 7.915], [8.849, 8.543, 5.91], [2.846, 0.21, 5.338], [1.382, 8.943, 11.648], [0.757, 1.27, 8.602], [10.086, 7.746, 5.189], [2.122, 8.178, 5.709], [4.31, 0.892, 17.206], [8.734, 5.77, 11.296], [7.41, 8.107, 5.277], [7.438, 3.297, 8.29], [5.19, 2.677, 9.849], [5.612, 6.641, 6.524], [4.807, 7.901, 9.372], [0.734, 6.272, 11.919], [5.364, 5.053, 6.484], [9.412, 4.314, 13.995], [4.439, 2.763, 11.284], [6.166, 9.104, 7.348], [8.04, 3.655, 6.813], [2.891, 3.183, 11.087], [0.12, 5.154, 9.436], [8.668, 8.028, 9.043], [9.86, 1.13, 7.797], [0.732, 10.283, 11.077], [4.583, 1.232, 11.83], [0.783, 2.487, 9.662], [2.357, 2.89, 5.291], [8.091, 9.327, 9.787], [7.272, 6.052, 10.603], [6.804, 4.389, 6.003], [1.435, 2.516, 11.151], [1.598, 4.3, 7.3], [2.495, 2.641, 15.762], [5.981, 8.136, 6.04], [6.976, 0.219, 11.58], [1.528, 5.65, 5.089], [5.426, 0.026, 11.128], [9.491, 1.085, 6.21], [6.067, 3.748, 9.028], [8.904, 10.156, 5.758], [3.611, 9.394, 7.536], [0.962, 7.053, 5.771], [5.028, 3.834, 12.317], [10.017, 7.612, 9.88], [7.61, 6.811, 9.211], [0.914, 10.392, 9.467], [6.563, 4.692, 10.215], [8.27, 9.742, 11.365], [4.812, 7.677, 10.984], [8.875, 8.168, 7.484], [4.966, 9.235, 8.427], [0.256, 5.11, 7.803], [3.438, 6.906, 11.411], [0.272, 3.347, 13.775], [3.306, 9.262, 5.936], [10.176, 6.178, 10.631], [5.221, 10.438, 9.5], [8.444, 2.309, 5.99], [2.565, 6.572, 22.849], [6.436, 2.718, 18.627], [2.561, 1.322, 22.852], [6.85, 4.758, 13.963], [6.063, 9.012, 22.907], [9.086, 2.757, 18.693], [4.31, 1.362, 20.897], [6.514, 7.701, 14.826], [9.564, 5.201, 21.377], [4.313, 2.615, 22.481], [0.814, 7.864, 22.479], [4.794, 7.215, 15.578], [7.812, 7.865, 22.479], [2.412, 2.513, 19.394], [0.733, 6.564, 18.728], [9.586, 0.275, 19.154], [7.812, 1.365, 20.896], [0.814, 2.614, 22.48], [0.525, 1.977, 18.763], [2.564, 9.012, 22.911], [8.005, 0.231, 17.028], [0.815, 4.086, 21.091], [0.809, 1.363, 20.895], [2.564, 3.763, 22.909], [9.562, 6.569, 22.849], [7.81, 6.614, 20.894], [2.42, 5.351, 19.289], [4.152, 1.451, 15.329], [6.062, 6.571, 22.849], [9.564, 3.76, 22.902], [2.932, 0.018, 19.224], [2.566, 10.451, 21.382], [9.939, 9.666, 17.309], [6.063, 1.322, 22.852], [6.063, 5.201, 21.378], [3.964, 3.866, 18.077], [6.14, 5.328, 19.226], [8.33, 8.192, 14.365], [4.333, 1.99, 18.888], [7.813, 9.337, 21.091], [6.063, 10.451, 21.381], [9.564, 9.009, 22.902], [6.064, 3.763, 22.906], [7.652, 1.155, 18.81], [4.311, 6.612, 20.892], [0.786, 8.844, 15.867], [0.783, 6.228, 16.695], [0.271, 2.034, 14.602], [3.589, 5.87, 16.624], [4.313, 4.085, 21.092], [4.313, 7.863, 22.479], [3.008, 7.752, 18.687], [7.966, 4.763, 16.613], [7.814, 2.615, 22.48], [4.111, 9.313, 18.223], [2.102, 4.592, 16.185], [4.313, 9.335, 21.092], [2.535, 7.847, 13.903], [7.856, 4.426, 18.556], [4.31, 6.061, 18.584], [9.565, 10.45, 21.379], [0.817, 9.337, 21.093], [2.564, 5.2, 21.379], [7.813, 4.087, 21.09], [5.89, 0.066, 19.2], [5.341, 7.546, 17.549], [9.55, 5.441, 19.189], [0.12, 8.371, 18.572], [1.133, 3.768, 17.733], [9.564, 1.318, 22.852], [0.812, 6.612, 20.895], [1.197, 4.661, 14.305], [10.429, 5.627, 13.928], [2.43, 0.373, 14.748], [7.505, 0.662, 15.349], [4.941, 3.182, 14.834], [2.254, 9.174, 15.065], [0.462, 3.303, 12.172], [2.48, 3.871, 18.687], [7.934, 2.335, 15.257], [1.315, 1.525, 15.629], [5.851, 0.431, 14.942], [8.293, 8.482, 12.353], [3.682, 8.896, 16.081], [10.447, 7.355, 15.878], [0.671, 0.904, 17.051], [9.05, 8.116, 16.35], [2.028, 7.474, 12.241], [4.466, 5.743, 14.181], [7.97, 4.028, 15.046], [4.832, 9.128, 11.722], [9.996, 6.958, 14.377]]}, "structure_after_r2SCAN": {"cell_angstrom": [10.5, 10.5, 28.0], "elements": "O O O O Si O O Si O O O Si O O Si O O Si O O O O O O O O O O Si O Si O Si O O Si O Si O O O O Si O Si O O Si O O Si Si Si O O Si O O O O O Si Si O Si Si O Si Si Si O O O O O O O O O O Hf Hf Hf Hf Hf O Hf O O Hf Hf O O O O O O O O Hf O O O Hf Hf O Hf O O Hf Hf O Hf O O Hf O O O O O O Hf O O Hf Hf Hf O O Hf Hf Hf O Hf O O O O O O O O O Be O Ge O Ge O Be O Be O O O Be O O Ge O Ge O O", "tags": "01000010101100001000110010110110011101110110101010101000111111100011011021212121222121112212122222112212122111122221211112211211211122221111122111111111111111111111", "positions_angstrom": [[1.927, 1.31, 7.485], [9.628, 0.136, 11.497], [3.949, 4.829, 5.714], [0.362, 1.265, 5.364], [1.901, 1.433, 5.852], [4.692, 8.739, 5.23], [6.066, 6.848, 11.475], [2.369, 4.428, 5.844], [1.504, 1.158, 11.712], [0.579, 6.617, 7.288], [8.336, 10.188, 14.278], [5.079, 4.495, 13.713], [9.398, 4.539, 7.065], [5.057, 4.369, 7.915], [8.849, 8.543, 5.91], [2.846, 0.21, 5.338], [1.302, 9.085, 11.817], [0.757, 1.27, 8.602], [10.086, 7.746, 5.189], [2.122, 8.178, 5.709], [4.085, 1.019, 17.047], [8.718, 5.83, 11.277], [7.41, 8.107, 5.277], [7.438, 3.297, 8.29], [5.203, 2.696, 9.829], [5.612, 6.641, 6.524], [4.825, 7.917, 9.377], [0.738, 6.361, 11.835], [5.364, 5.053, 6.484], [9.214, 4.375, 13.866], [4.354, 2.803, 11.2], [6.166, 9.104, 7.348], [8.04, 3.655, 6.813], [2.824, 3.251, 10.943], [0.092, 5.199, 9.425], [8.649, 8.132, 9.046], [9.86, 1.13, 7.797], [0.682, 10.392, 11.133], [4.469, 1.273, 11.76], [0.71, 2.538, 9.588], [2.357, 2.89, 5.291], [8.136, 9.51, 9.682], [7.244, 6.126, 10.619], [6.804, 4.389, 6.003], [1.352, 2.631, 11.072], [1.598, 4.3, 7.3], [2.264, 2.722, 15.557], [5.981, 8.136, 6.04], [6.924, 0.347, 11.502], [1.528, 5.65, 5.089], [5.375, 0.093, 11.092], [9.491, 1.085, 6.21], [6.081, 3.774, 9.027], [8.904, 10.156, 5.758], [3.611, 9.394, 7.536], [0.962, 7.053, 5.771], [4.909, 3.891, 12.221], [9.994, 7.687, 9.865], [7.55, 6.967, 9.273], [0.925, 10.432, 9.522], [6.579, 4.756, 10.175], [8.216, 9.867, 11.284], [4.795, 7.726, 10.992], [8.875, 8.168, 7.484], [4.966, 9.235, 8.427], [0.256, 5.11, 7.803], [3.377, 7.028, 11.363], [0.084, 3.429, 13.626], [3.306, 9.262, 5.936], [10.152, 6.248, 10.599], [5.178, 10.466, 9.469], [8.444, 2.309, 5.99], [2.316, 6.603, 22.658], [6.183, 2.757, 18.475], [2.312, 1.354, 22.661], [6.661, 4.9, 13.85], [5.814, 9.043, 22.717], [8.838, 2.79, 18.531], [4.061, 1.393, 20.707], [6.244, 7.806, 14.636], [9.315, 5.232, 21.186], [4.064, 2.646, 22.291], [0.565, 7.895, 22.288], [4.51, 7.332, 15.386], [7.563, 7.896, 22.288], [2.171, 2.595, 19.249], [0.472, 6.616, 18.554], [9.335, 0.312, 18.959], [7.563, 1.396, 20.706], [0.564, 2.645, 22.289], [0.295, 2.027, 18.585], [2.315, 9.044, 22.72], [7.78, 0.331, 16.813], [0.566, 4.117, 20.9], [0.56, 1.395, 20.705], [2.315, 3.795, 22.718], [9.313, 6.6, 22.659], [7.562, 6.646, 20.704], [2.166, 5.408, 19.096], [3.935, 1.552, 15.178], [5.812, 6.602, 22.658], [9.314, 3.791, 22.712], [2.665, 0.085, 19.032], [2.317, 10.482, 21.192], [9.703, 9.73, 17.121], [5.814, 1.353, 22.661], [5.814, 5.232, 21.188], [3.662, 3.937, 17.826], [5.88, 5.358, 19.04], [8.082, 8.227, 14.195], [4.085, 2.097, 18.719], [7.564, 9.369, 20.901], [5.814, 10.482, 21.191], [9.315, 9.04, 22.712], [5.815, 3.794, 22.715], [7.409, 1.194, 18.625], [4.062, 6.643, 20.702], [0.557, 8.906, 15.684], [0.531, 6.28, 16.519], [0.056, 2.09, 14.407], [3.327, 6.0, 16.44], [4.064, 4.117, 20.901], [4.064, 7.894, 22.288], [2.798, 7.819, 18.561], [7.75, 4.737, 16.466], [7.565, 2.646, 22.289], [3.896, 9.388, 18.107], [1.902, 4.648, 16.067], [4.064, 9.367, 20.902], [2.518, 7.916, 13.892], [7.612, 4.462, 18.414], [4.069, 6.141, 18.39], [9.316, 10.482, 21.189], [0.568, 9.368, 20.902], [2.315, 5.232, 21.188], [7.564, 4.118, 20.9], [5.66, 0.086, 19.017], [5.105, 7.599, 17.358], [9.302, 5.485, 19.008], [-0.124, 8.424, 18.376], [0.876, 3.8, 17.567], [9.315, 1.35, 22.661], [0.563, 6.643, 20.704], [0.989, 4.732, 14.198], [10.204, 5.665, 13.924], [2.216, 0.455, 14.59], [7.262, 0.712, 15.133], [4.786, 3.281, 14.74], [2.057, 9.279, 14.972], [0.352, 3.458, 12.031], [2.21, 3.932, 18.514], [7.727, 2.361, 14.918], [1.103, 1.589, 15.434], [5.598, 0.493, 14.768], [8.154, 8.539, 12.17], [3.455, 9.037, 16.017], [10.212, 7.432, 15.71], [0.451, 0.967, 16.861], [8.807, 8.194, 16.162], [1.98, 7.558, 12.22], [4.234, 5.809, 14.019], [7.752, 4.061, 14.881], [4.844, 9.183, 11.714], [9.778, 7.027, 14.212]]}, "run_times": ["melt and quench of 2 cells with the learned potential PET-MAD, 64 runs (164 atoms): 3,076 to 6,267 s each on 4 vCPUs (AMD EPYC).", "r²SCAN relaxation, 128 runs (164 atoms): 103 to 547 s each on 16 vCPUs (AMD EPYC, Intel Xeon).", "HSE06 single point, 4 runs (164 atoms): 415 to 1,285 s each on 16 vCPUs (AMD EPYC, Intel Xeon)."]}